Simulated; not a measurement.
{"formula": "SrCu2Ga5", "space_group": "Immm", "property": "Bader charges", "method": {"name": "r²SCAN, with Bader's analysis of the density", "program": "our DFT code", "known_error": "In our tests on over 100 crystals, our DFT code's and VASP's mean charges of an element differed by 0.01 e in the median, and by about 0.3 e at most, in perchlorates, where our DFT code's match a calculation with all the electrons."}, "notes": ["A Bader charge is not an oxidation state: in a salt it's usually smaller, and in an alloy it also counts how the atoms share the space.", "Our own script averages the atoms' charges, and gives any maximum of the density on a bond between two like atoms of a non-metal or metalloid to those atoms.", "Electrons between the atoms, as in an electride, count as an atom's unless the density has a maximum there."], "structure": {"cell": {"a": 4.059, "b": 7.093, "c": 9.868}, "sites": [["Sr", "2a", 0, 0, 0], ["Cu", "4j", 0.5, 0, 0.2592], ["Ga", "2d", 0.5, 0, 0.5], ["Ga", "8l", 0, 0.1894, 0.3491]], "relaxed_in": "r²SCAN", "starting_structure": "a calculated one from the Alexandria database"}, "values": {"mean_charges_e": {"Sr": 1.37, "Cu": -0.49, "Ga": -0.08}, "mean_basin_volumes_Å3": {"Sr": 18.8, "Cu": 15.9, "Ga": 18.3}}, "ground_state": {"method": "r²SCAN", "program": "our DFT code", "energy_above_hull_meV_per_atom": 43, "magnetic_order": "none"}, "notes_on_the_results": {"notes": ["The remaining notes are on the crystal's structure and ground state.", "The crystal's relaxation began in space group C2/m with 8 atoms in the primitive cell, and ended within 0.03 Å of the higher symmetry of space group Immm."]}, "run_times": {"this_property": ["Our DFT code, r²SCAN single point with Bader charges (8 atoms, 640 k-points): 30 s on 4 vCPUs (AMD EPYC)."]}}